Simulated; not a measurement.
{"formula": "GdLu3S6", "space_group": "P2_1/m", "property": "band gap and magnetic moments under pressure", "method": {"name": "r²SCAN, from cells of slightly less and more volume with the shape and atoms relaxed, at 0 K", "program": "dft", "known_error": "In our tests of r²SCAN on nine mostly stiff crystals without moments, the gap's dE/d ln V was on average 1.0 eV from the measured one and its dE/dP 7 meV per GPa, though a soft crystal's error per GPa can be many times that, and those tests say nothing of a magnet's slopes."}, "notes": ["The remaining notes are on the crystal's structure and ground state.", "The gap in r²SCAN is typically 20 to 30% too narrow, by our tests.", "r²SCAN can choose the wrong magnetic order, or give one to a crystal that really has none."], "caution": "The crystal's structure or ground state is in some doubt; see the notes after the results.", "structure": {"cell": {"a": 10.881, "b": 3.884, "c": 11.114, "beta": 109.04}, "sites": [["Gd", "2e", 0.0472, 0.25, 0.1941], ["Lu", "2e", 0.161, 0.25, 0.5859], ["Lu", "2e", 0.4383, 0.25, 0.333], ["Lu", "2e", 0.6815, 0.25, 0.0014], ["S", "2e", 0.1153, 0.25, 0.9635], ["S", "2e", 0.3948, 0.25, 0.5602], ["S", "2e", 0.4769, 0.25, 0.1126], ["S", "2e", 0.7379, 0.25, 0.7728], ["S", "2e", 0.8038, 0.25, 0.2507], ["S", "2e", 0.9188, 0.25, 0.5945]], "relaxed_in": "r²SCAN", "starting_structure": "a measured one from the Crystallography Open Database"}, "values": {"gap_slope_with_pressure_meV_per_GPa": -39.1, "gap_slope_with_log_volume_eV": 3.11, "least_direct_gap_slope_with_log_volume_eV": 3.09, "log_moment_slope_with_log_volume": 0.01, "hydrostatic_bulk_modulus_GPa": 79.4}, "ground_state": {"method": "r²SCAN", "program": "dft", "energy_above_hull_meV_per_atom": 3, "band_gap_eV": 1.28, "magnetic_order": "ferromagnetic", "kind_of_order_is_decided_in_this_method": false}, "notes_on_the_results": {"notes": ["With 2% less and more volume (steps of 0.02 in ln V), and the shape and atoms relaxed, in the same magnetic order, the pressure changes by +1.66 and −1.52 GPa, which is a bulk modulus of 79.4 GPa. Each 1% of volume changes a by 0.38%, b by 0.36% and c by 0.26%, and the angles too.", "The r²SCAN gap changes by −64 meV when squeezed and by +60 meV when stretched, so dE/d ln V is 3.11 eV and dE/dP is −39.1 meV per GPa.", "The least direct gap changes by −63 meV when squeezed and by +60 meV when stretched, so its dE/d ln V is 3.09 eV and its dE/dP is −38.9 meV per GPa.", "The integral of the spin density's size, which is 0.72 μB per atom, changes by −0.02% when squeezed and by +0.02% when stretched, so d ln m/d ln V is 0.01. The net moment doesn't change.", "The remaining notes are on the crystal's structure and ground state.", "The magnetic order is undecided, since the lowest states are too close to rank with confidence.", "The gap depends on the order: in r²SCAN and on the same k-points, another state, with opposed spins and no net moment, has a gap that is 0.05 eV wider."]}, "run_times": {"this_property": ["r²SCAN relaxation in a fixed cell, 7 runs (20 atoms, 90 k-points, spin-polarised): from 38 s (3 steps) to 2.3 min (5 steps) on 16 vCPUs, summing to 8.3 min.", "r²SCAN single point with band energies, 3 runs (20 atoms, 90 k-points, bands at 32 k-points, spin-polarised): 37 to 47 s each on 16 vCPUs (Intel Xeon), summing to 2.1 min.", "Together these used 2.8 vCPU-hours."]}}